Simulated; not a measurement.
{"formula": "LiTl2AsBr6", "space_group": "R-3", "property": "Bader charges", "method": {"name": "r²SCAN+rVV10, with Bader's analysis of the density", "program": "our DFT code", "known_error": "In our tests on over 100 crystals, our DFT code's and VASP's mean charges of an element differed by 0.01 e in the median, and by about 0.3 e at most, in perchlorates, where our DFT code's match a calculation with all the electrons."}, "notes": ["A Bader charge is not an oxidation state: in a salt it's usually smaller, and in an alloy it also counts how the atoms share the space.", "Our own script averages the atoms' charges, and gives any maximum of the density on a bond between two like atoms of a non-metal or metalloid to those atoms.", "The values leave out spin–orbit coupling.", "The remaining notes are on the crystal's structure and ground state.", "Without spin–orbit coupling, the gap in r²SCAN+rVV10 of a halide of Tl or Pb is typically about 10% too narrow."], "structure": {"cell": {"a": 7.504, "c": 17.758}, "sites": [["Li", "3a", 0, 0, 0], ["Tl", "6c", 0, 0, 0.2498], ["As", "3b", 0, 0, 0.5], ["Br", "18f", 0.0061, 0.4433, 0.2509]], "relaxed_in": "r²SCAN+rVV10", "starting_structure": "a calculated one from the Alexandria database"}, "values": {"mean_charges_e": {"Li": 0.91, "Tl": 0.74, "As": 1.09, "Br": -0.58}, "mean_basin_volumes_Å3": {"Li": 3.8, "Tl": 31.9, "As": 15.4, "Br": 34.3}}, "ground_state": {"method": "r²SCAN+rVV10", "program": "our DFT code", "energy_above_hull_meV_per_atom": 31, "magnetic_order": "none"}, "notes_on_the_results": {"notes": ["The remaining notes are on the crystal's structure and ground state.", "The crystal's relaxation began in space group R3 with 10 atoms in the primitive cell, and ended within 0.03 Å of the higher symmetry of space group R-3."]}, "run_times": {"this_property": ["Our DFT code, r²SCAN+rVV10 single point with Bader charges (10 atoms, 5×5×5 k-mesh): 45 s on 4 vCPUs (Intel Xeon)."]}}